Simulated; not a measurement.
{"formula": "Al2O3", "space_group": "P2/c", "property": "refractive index and optical absorption", "method": {"name": "r²SCAN by independent particles, moved to HSE06's gap, without excitons, local fields, phonons or spin–orbit coupling", "program": "dft", "known_error": "In our tests on 54 crystals with direct gaps over 1.2 eV, it missed the refractive index measured below the gap by 3% on average, while Abbe numbers were about a quarter too high, and absorption near the edge was often only half the measured."}, "notes": ["The onsets share the error of HSE06's gap. In our tests on 19 crystals other than halides to which it gave over 6 eV, HSE06 missed the measured gap, mostly an edge of absorption, by 0.65 eV on average, and was usually too narrow.", "The remaining notes are on the crystal's structure and ground state.", "The gap in r²SCAN is typically 20 to 30% too narrow, by our tests."], "values": {"refractive_index_at_long_wavelengths": 1.68, "electronic_permittivity": 2.84, "refractive_index_at_589_nm": 1.7, "birefringence_at_long_wavelengths": 0.008, "birefringence_at_589_nm": 0.008, "abbe_number": 83, "onset_of_direct_absorption_at_1_per_μm_eV": 6.76, "onset_above_band_gap_eV": 0.45, "onset_of_direct_absorption_at_10_per_μm_eV": 8.27, "direct_absorption_at_589_nm_per_μm": 0, "efficiency_of_an_ideal_solar_cell_0.5_μm_thick_by_direct_absorption_percent": 0.0}, "measured": ["Measured on Al2O3 (phase not stated): electronic permittivity 3.1 (from n squared).", "Measured on Al2O3 (phase not stated): electronic permittivity 3.1.", "Measured on Al2O3 (phase not stated): electronic permittivity 3.1 (square of refractive index).", "Measured on Al2O3 (phase not stated): refractive index 1.8 (at 589 nm).", "Measured on Al2O3 (sapphire, R-3c): refractive index 1.77 (visible).", "Measured on Al2O3 (sapphire, R-3c): refractive index 1.769 (at 589.3 nm, 293 K).", "Measured on Al2O3 (corundum, R-3c): size of the birefringence 0.008 (single crystal, visible).", "Measured on Al2O3 (phase not stated): size of the birefringence 0.008."], "structure": {"cell": {"a": 5.603, "b": 5.603, "c": 24.011, "beta": 102.69}, "sites": [["Al", "2a", 0, 0, 0], ["Al", "2e", 0, 0.2343, 0.25], ["Al", "4g", 0.1242, 0.2421, 0.125], ["Al", "4g", 0.1703, 0.2733, 0.9201], ["Al", "4g", 0.1921, 0.2646, 0.7088], ["Al", "4g", 0.3213, 0.274, 0.579], ["Al", "4g", 0.3486, 0.0104, 0.8299], ["Al", "4g", 0.3484, 0.4821, 0.329], ["Al", "4g", 0.463, 0.2309, 0.4587], ["O", "4g", 0.078, 0.0265, 0.5819], ["O", "4g", 0.084, 0.4866, 0.588], ["O", "4g", 0.1036, 0.2359, 0.3319], ["O", "4g", 0.1154, 0.2633, 0.8374], ["O", "4g", 0.2325, 0.4813, 0.2522], ["O", "4g", 0.2329, 0.0108, 0.7524], ["O", "4g", 0.2426, 0.231, 0.9976], ["O", "4g", 0.2491, 0.2302, 0.5021], ["O", "4g", 0.4164, 0.0331, 0.9126], ["O", "4g", 0.419, 0.4976, 0.9152], ["O", "4g", 0.4226, 0.2634, 0.6652], ["O", "4g", 0.4305, 0.2363, 0.1619]], "relaxed_in": "r²SCAN", "starting_structure": "a calculated one from the Alexandria database"}, "ground_state": {"method": "r²SCAN", "program": "dft", "energy_above_hull_meV_per_atom": 44, "magnetic_order": "none"}, "notes_on_the_results": {"notes": ["Every transition is moved up by 1.04 eV, which makes the least direct gap 6.30 eV, as in HSE06. That is also its band gap. The calculated cell is nearly 6 copies of a smaller one, whose bands it folds together, so the least direct gap here may be an indirect gap of that smaller cell.", "The transition across r²SCAN's least direct gap, at Γ in this cell's folded zone, is forbidden or nearly so: its Kane energy 2|p|²/m is under 0.01 eV. The first transition at that point whose mean Kane energy is 1 eV or more lies 0.39 eV higher.", "Direct absorption that is under 1 per μm, but can still matter in a thick piece, begins at the least direct gap of 6.30 eV.", "Some polarisation reaches 1 per μm at 6.72 eV, and at 7.31 eV all of them do, a spread of 0.59 eV. The first polarisation lies at 32° from a and the last at 45° from c, 90° apart.", "The remaining notes are on the crystal's structure and ground state.", "The crystal lies 44 meV per atom above another structure of this formula, a measured one (COD 2300448) in space group R-3c."]}, "run_times": {"this_property": ["HSE06 single point with band energies (80 atoms, 12 k-points, bands at 6 k-points): 74 s on 32 vCPUs (Intel Xeon).", "r²SCAN single point with independent-particle optics (80 atoms, 24 k-points, 12-point k-mesh for the optics, 376 bands, k·p interpolation between the k-points): 1.9 min on 16 vCPUs (Intel Xeon).", "r²SCAN single point with independent-particle optics (80 atoms, 24 k-points, 1 k-point for the optics, 126 empty bands): 32 s on 16 vCPUs (AMD EPYC).", "Together these used 78 vCPU-minutes."]}}